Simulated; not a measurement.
{"formula": "Fe5SiC", "space_group": "Cmc2_1", "property": "orbital make-up of the electronic states", "method": {"name": "r²SCAN, with Löwdin's projections of the states", "program": "our DFT code", "known_error": "In our tests on 61 crystals, our DFT code and VASP agreed within 0.05 eV on a centre and 1 point on a share nine times in ten, but another choice of orbitals often changes a share by 10 to 60% of itself, and typically moves a centre by 0.1 eV, or by 0.3 for an early metal's d and 0.7 for a metal's p."}, "notes": ["Our DFT code projects the states on free atoms' orbitals, made orthogonal by Löwdin's method, and our own script averages over energy, so counts and shares are approximate.", "A shell's centre is the mean energy of the middle 80% of its filled states, over all its element's atoms, and its marks are the means around their 10% and 90% points. Its count includes its share of the bonds, so a formally empty shell has one too.", "Energies are from the Fermi level, and states are counted down to −12 eV, or −17 for Si 3p and C 2p. A shell may have gaps between its marks, so its centre is a mean and needn't be a level. Weight in a distant band can pull a mark far out, and the centre too.", "Densities of states are of both spins, and are converged to about 5%, except beside narrow peaks and in dips. Those at the Fermi level are averaged over about 0.1 eV, so beside a steep edge they take in its tail.", "The rest of the states lies in shells that aren't named, such as most elements' outer s, or in no orbital, as between the atoms. Most metals' empty p shells aren't projected on, so their neighbours' counts and shares take in part of that weight.", "The remaining notes are on the crystal's structure and ground state.", "r²SCAN puts the magnetic metals Cr, Fe and Co too low in energy beside many of their compounds, so one that has been made can seem unstable, most of all where that element is among its competing phases.", "r²SCAN can give a metal moments that are too large, or that the real one lacks, and can choose the wrong order."], "structure": {"cell": {"a": 10.031, "b": 7.897, "c": 7.425}, "sites": [["Fe", "4a", 0, 0.0386, 0.0239], ["Fe", "4a", 0, 0.3445, 0.5], ["Fe", "8b", 0.1195, 0.3192, 0.9977], ["Fe", "8b", 0.1242, 0.4953, 0.2501], ["Fe", "8b", 0.1519, 0.1588, 0.3147], ["Fe", "8b", 0.1525, 0.1649, 0.6911], ["Si", "8b", 0.2477, 0.0776, 1.0019], ["C", "4a", 0, 0.2982, 0.2145], ["C", "4a", 0, 0.3128, 0.7815]], "relaxed_in": "r²SCAN", "starting_structure": "a calculated one from the Materials Project"}, "values": {"filled_shells": {"Fe 3d": {"electrons_per_atom": 6.7, "centre_eV": -2.98, "lower_mark_eV": -5.5, "upper_mark_eV": -1.0}, "Si 3p": {"electrons_per_atom": 3.3, "centre_eV": -4.85, "lower_mark_eV": -7.2, "upper_mark_eV": -1.8}, "C 2p": {"electrons_per_atom": 3.5, "centre_eV": -5.61, "lower_mark_eV": -7.4, "upper_mark_eV": -2.2}}, "states_at_the_fermi_level_per_eV_per_atom": 0.48, "mean_states_per_eV_per_atom_in_ranges_from_the_fermi_level": {"−1.5 to 0 eV": 0.66, "−0.3 to 0 eV": 0.45, "0 to 0.3 eV": 0.55, "0 to 1.5 eV": 0.78}, "shares_at_the_fermi_level_percent": {"Fe 3d": 81, "Si 3p": 6, "C 2p": 5, "the rest": 8}, "states_at_the_fermi_level_per_eV_per_atom_of_its_element": {"Fe 3d": 0.54, "Si 3p": 0.19, "C 2p": 0.16}}, "ground_state": {"method": "r²SCAN", "program": "our DFT code", "energy_above_hull_meV_per_atom": 68, "magnetic_order": "ferromagnetic"}, "notes_on_the_results": {"notes": ["Within 1.5 eV of the Fermi level the density of states, per eV and atom and averaged over about 0.1 eV, is highest (1.07) at the lower end of that range. Within 1.5 eV of the Fermi level it is lowest (0.44) at −0.10 eV."]}, "run_times": {"this_property": ["Our DFT code, r²SCAN single point with density of states (28 atoms, 180 k-points, 1,089-point k-mesh for the density of states, spin-polarised): 10 min on 16 vCPUs (Intel Xeon)."]}}